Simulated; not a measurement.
{"formula": "CsGdCdTe3", "space_group": "Cmcm", "property": "magnetic ground state among collinear orders", "method": {"name": "r²SCAN+rVV10", "program": "dft", "known_error": "On compounds whose moments are Gd's in our tests, it told rightly whether a magnet has a net moment or is an antiferromagnet in 74 of 88, and gave a net moment to 14 of the 68 antiferromagnets. Its competing phases and elements may have used one too. Put on one zero, their energies agreed within 0.13 meV per atom in nine of ten, but about one magnetic run in fifty ended in another state."}, "notes": ["The moments are spins alone, and a site's is that within a sphere whose radius is about 0.4 of its atom's shortest bond.", "The values with spin–orbit coupling rest on a further run, with no atom moved and the spins started along c. All the others leave it out.", "The gap in r²SCAN+rVV10 is typically 20 to 30% too narrow, by our tests.", "With spin–orbit coupling a gap in r²SCAN+rVV10 is usually too narrow, so it needn't be nearer the real one than the gap without."], "caution": "Some of these results are doubtful; see the notes after them.", "values": {"magnetic_order": "antiferromagnetic", "kind_of_order_is_decided_in_this_method": true, "net_moment_μB_per_formula_unit": 0.0, "site_moments_μB": {"Gd": [7.03, -7.03]}, "with_spin_orbit": {"sizes_of_spin_moments_μB": {"Gd": 6.99}}, "without_it_on_the_same_k_points": {"sizes_of_spin_moments_μB": {"Gd": 7.02}}, "list_of_orders": [{"order": "the ground state's order (spins opposed in all of the Gd–Gd pairs at 4.53 Å, all at 5.92 Å and half at 8.65 Å)", "energy_meV_per_magnetic_atom": -2.0}, {"order": "spins opposed in all of the Gd–Gd pairs at 4.53 Å, half at 5.92 Å and half at 8.65 Å", "energy_meV_per_magnetic_atom": -1.3}, {"order": "spins opposed in none of the Gd–Gd pairs at 4.53 Å, all at 5.92 Å and all at 8.65 Å", "energy_meV_per_magnetic_atom": -1.1}, {"order": "spins opposed in none of the Gd–Gd pairs at 4.53 Å, all at 5.92 Å and none at 8.65 Å", "energy_meV_per_magnetic_atom": -1.1}, {"order": "parallel spins", "energy_meV_per_magnetic_atom": 0}]}, "structure": {"cell": {"a": 4.526, "b": 16.703, "c": 11.843}, "sites": [["Cs", "4c", 0, 0.2519, 0.25], ["Gd", "4a", 0, 0, 0], ["Cd", "4c", 0, 0.5407, 0.25], ["Te", "4c", 0, 0.9356, 0.25], ["Te", "8f", 0, 0.3743, 0.5471]], "relaxed_in": "r²SCAN+rVV10", "starting_structure": "a measured one from the Crystallography Open Database"}, "ground_state": {"method": "r²SCAN+rVV10", "program": "dft", "energy_above_hull_meV_per_atom": 0}, "notes_on_the_results": {"notes": ["By their coarse meshes of k-points, the list's energies can be several meV off.", "Spins are opposed in all of the Gd–Gd pairs at 4.53 Å and in all at 5.92 Å. The spins form alternating (112) layers, 3.5 Å apart. The pairs that Te bridges at over 140° are Gd–Te–Gd at 5.92 Å (140°), all opposed.", "This is the lowest state found from nine collinear starts. The list's distances and energies, per Gd, are from rougher runs with fewer k-points, on the structure relaxed from parallel spins. With the full k-points, and relaxed only where that promised a gain, this state lies 1.5 meV per Gd below parallel spins. Relaxing this order promised next to no gain, so its structure is the one to which the parallel start relaxed. The list leaves out further states, from −0.9 up.", "The ground state's band edges weren't searched for again with spin–orbit coupling, so its gap with that may be too wide."]}}